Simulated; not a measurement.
{"formula": "LaNpF6", "space_group": "Imm2", "property": "band gap", "method": {"name": "HSE06, without phonons or spin–orbit coupling", "program": "dft", "known_error": "We have no test on such magnets, and in our tests on four magnetic dioxides of actinides HSE06 missed the measured gap by 0.3 eV on average."}, "notes": ["Spin–orbit coupling, which is left out, splits a partly filled f shell, and may change this gap markedly.", "Coordinates of k are in the reciprocal axes of the conventional cell.", "The remaining notes are on the crystal's structure and ground state.", "A partly filled 5f shell has several states in r²SCAN, and a calculation can end in one that is up to 0.1 eV per atom above the lowest, with another gap and another ranking of the magnetic orders. An order of the 5f electrons can distort a crystal far more here than it really does: in our tests it strained a cubic one by 3.5%.", "The ground state's moments on neptunium are the spins alone, without the orbital moments that spin–orbit coupling brings. The real moments on neptunium, and their order, may be quite different, or they may vanish.", "r²SCAN puts the filled 5f levels of neptunium too high and the empty ones too low, so the real gap may be much wider than r²SCAN's, as it was by 1.5 to 2 eV in our tests of three dioxides.", "r²SCAN can choose the wrong magnetic order, or give one to a crystal that really has none."], "caution": "The crystal's structure or ground state is in some doubt; see the notes after the results.", "structure": {"cell": {"a": 4.104, "b": 14.636, "c": 7.21}, "sites": [["La", "2a", 0, 0, 0], ["La", "2b", 0, 0.5, 0.002], ["Np", "4d", 0, 0.2457, 0.3424], ["F", "2a", 0, 0, 0.674], ["F", "2b", 0, 0.5, 0.6665], ["F", "4d", 0, 0.0825, 0.3473], ["F", "4d", 0, 0.1653, 0.0327], ["F", "4d", 0, 0.2248, 0.6754], ["F", "4d", 0, 0.3327, 0.971], ["F", "4d", 0, 0.4117, 0.3321]], "relaxed_in": "r²SCAN", "starting_structure": "a calculated one, made by putting other elements into a structure from the Materials Project or the Crystallography Open Database and relaxing it with the learned potential PET-OMat"}, "values": {"band_gap_eV": 4.12, "gap_type": "direct", "valence_top_at": "zone-boundary point k = (0.5, 0, 0.5)", "conduction_bottom_at": "zone-boundary point k = (0.5, 0, 0.5)", "least_direct_gap_eV": 4.12, "band_gap_with_spin_orbit_eV": null}, "ground_state": {"method": "r²SCAN", "program": "dft", "energy_above_hull_meV_per_atom": 25, "band_gap_eV": 2.08, "band_gap_with_spin_orbit_eV": 1.68, "magnetic_order": "ferromagnetic", "kind_of_order_is_decided_in_this_method": false}, "notes_on_the_results": {"notes": ["Both edges belong to the majority spin.", "The conduction bands are as low at a point near k = (0.49, 0, 0), to within 0.01 eV.", "HSE06 with spin–orbit coupling isn't set up here for magnets. The change that the coupling makes in r²SCAN would leave a gap of 3.73 eV, but what it does to this partly filled shell there needn't hold in HSE06.", "The remaining notes are on the crystal's structure and ground state.", "The crystal's relaxation began in space group Amm2 with 8 atoms in the primitive cell, and didn't keep that symmetry.", "The magnetic order is undecided, since an order that lay near or below parallel spins in rougher runs has no final run on this structure."]}, "run_times": {"this_property": ["HSE06 single point with band energies, 2 runs (16 atoms, 45 k-points, bands at 11 k-points, spin-polarised): 13 to 16 min each on 16 vCPUs (Intel Xeon).", "PBEsol+U single point, 2 runs (16 atoms, 12 k-points, spin-polarised): 22 to 56 s each on 4 vCPUs (Intel Xeon).", "PBEsol+U search for the lowest filling of the orbitals (16 atoms, 12 k-points, spin-polarised, light settings): 92 s on 4 vCPUs (Intel Xeon).", "Together these used 7.8 vCPU-hours."]}}